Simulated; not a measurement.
{"formula": "ZnSn2O5", "space_group": "Cmcm", "property": "point defect", "of": {"defect": "Al on Sn's site"}, "method": {"name": "r²SCAN supercell at one k-point, searched from several starting structures in PBEsol, relaxed in VASP, given its energies by single points in our DFT code, corrected for its size, and set against HSE06's band edges", "program": "VASP 6.6.1 for the supercells' structures, with our DFT code for their energies, our DFT code for the band edges and the permittivity, and pydefect 0.10.1 for the correction", "known_error": "Twenty-four acceptors' levels were 0.26 eV from measured ones on average, and mostly too deep, and localised holes were up to 0.8 eV too deep; formation energies were 0.5 eV off for Schottky and Frenkel pairs, nearly all in halides, and a like calculation of neutral oxygen vacancies was 0.8 eV off. All those tests but the oxygen vacancies' had VASP's energies for the supercells, and not our DFT code's. The cells weren't relaxed again in our DFT code, which would usually change the energies only slightly. A capture's relaxation and emission peak are more sensitive to that."}, "notes": ["Charges from +1 to −1 were calculated, in a supercell of 80 atoms whose images lie 10.3 Å apart. There, at one mean-value k-point, away from Γ, VASP relaxed nine defect structures with PBEsol, and then, with r²SCAN, the best at each charge that the defect held. A relaxation stops, often at its first step in the second functional, once it is predicted to gain under 4 meV more in the first or 8 meV in the second, and that gain is counted. One that runs out of steps may have up to 50 meV left. The size correction (after Kumagai and Oba) uses a static permittivity of 9.2 to 15.7 by axis.", "This Al has no valence electron left to give once the defect's charge is −1, so at +1 the further holes are on the host's atoms. Only the nearest neighbours are listed, so longer bonds may be left out. HSE06 often makes so wide a gap too narrow, by a few tenths of an eV or, in the widest, by over 2 eV, so levels may lie further from one edge or both than is given, and one just inside the true gap may be missed. The edges' error also passes into the formation energies of charged states, and of those with a shallow or localised carrier.", "The remaining notes are on the crystal's structure and ground state.", "The gap of an oxide of Zn, Cd, In or tetravalent Sn in r²SCAN is often half the real one."], "caution": "Some of these results are doubtful; see the notes after them.", "structure": {"cell": {"a": 3.937, "b": 10.326, "c": 10.28}, "sites": [["Zn", "4c", 0, 0.1823, 0.25], ["Sn", "8f", 0, 0.1368, 0.567], ["O", "4c", 0, 0.7752, 0.25], ["O", "8f", 0, 0.0513, 0.1135], ["O", "8f", 0, 0.3076, 0.06]], "relaxed_in": "r²SCAN", "starting_structure": "a calculated one from the Alexandria database"}, "values": {"host_band_gap_eV": 2.74, "stable_charges": [1, 0, -1], "transition_levels": [{"charges": "+1/0", "above_valence_band_eV": null, "below_conduction_band_eV": null}, {"charges": "0/-1", "above_valence_band_eV": 1.08, "below_conduction_band_eV": 1.66, "kind": "hole localised at the defect"}], "formation_energy_with_fermi_level_at_valence_band_top_eV": {"+1": null, "0": 1.98, "-1": 3.06}, "formation_energy_with_fermi_level_in_mid_gap_eV": 1.69, "growth_for_these_energies": {"favours_the_defect": "most", "chemical_potentials_from_elements_at_0_K_eV": {"Al": -6.85, "Sn": -3.41}, "in_equilibrium_with": ["the phases into which the crystal would decompose, in its place", "O₂ gas at 1000 K and 1 bar", "solid SnO₂ from the Materials Project", "solid ZnO from the Materials Project", "solid ZnAl₂O₄ from the Materials Project"]}, "unpaired_electrons": {"+1": null, "0": 1, "-1": 0}, "capture_of_a_carrier": {"charge_before": 0, "captures": "electron", "zero_phonon_line_eV": 1.66, "relaxation_energy_eV": 0.96, "mean_phonon_energy_meV": 63, "huang_rhys_factor": 15.2, "classical_barrier_to_nonradiative_capture_eV": 0.13, "emission_peak_if_radiative_eV": 0.7, "emission_width_at_300_K_eV": 0.63}}, "ground_state": {"method": "r²SCAN", "program": "our DFT code", "energy_above_hull_meV_per_atom": 85, "magnetic_order": "none"}, "notes_on_the_results": {"notes": ["Aligned by the mean electrostatic potential, HSE06's valence-band top lies 0.87 eV below r²SCAN's, and its conduction-band bottom 0.25 eV above r²SCAN's, whose gap is 1.62 eV with the supercell's settings. These values leave out spin–orbit coupling, which hardly changes the ground state's gap. Unless it is said below, a deep level stays put while those edges move, so its depth changes by that edge's shift.", "The formation energies and levels are from single points in our DFT code with r²SCAN, at the same k-point, on the structures that VASP relaxed: the perfect cell's and the defect's at charges of +1, 0 and −1, and also as the trapped hole distorts it. The elements' energies are our DFT code's too, as the chemical potentials are. The structures, the spins, the orbitals that decide which states count and the relaxation that follows a capture are VASP's. So are r²SCAN's own gap and band edges above, and the energy by which the perfect crystal traps a carrier, which therefore compares only roughly with the energies here.", "The level (+1/0) isn't settled, since if the localised hole comes out too deep, it comes out too near the valence band. At the level (0/−1) the hole is localised on a pair of O that were 2.46 Å apart. Its energy is taken from the orbital that it empties, in the distorted cell with that orbital filled, since r²SCAN would spread it out, and moves with the valence-band top from r²SCAN to HSE06.", "At a charge of −1, it has 6 O at 1.85 to 2.11 Å, where Sn had 6 O at 2.00 to 2.19 Å. At a charge of +1, it has 6 O at 1.83 to 2.03 Å, where Sn had 6 O at 2.00 to 2.19 Å, and lies 0.4 Å off the site. At a charge of 0 the defect has the localised hole. It is shared by two O, which close from 2.46 to 2.30 Å and hold 36% and 27% of its orbital.", "These energies put the crystal 85 meV per atom above its competing phases of other formulas, so it is taken as level with them, which narrows the chemical potentials' range or fixes them.", "At a charge of 0 the defect can capture an electron from the conduction-band bottom, which frees 1.66 eV. The atoms then move, by 1.9 amu^½ Å in mass-weighted distance, and give 0.96 eV to phonons, so the emission peaks at 0.70 eV. Of that relaxation, 0.33 eV is the correction for the cell's size, mostly for the ions' polarisation beyond it. The motion and its forces are only those within the cell. By the forces that set off that motion, the phonons' mean energy is 63 meV, and so the Huang–Rhys factor is 15. That makes the band 0.58 eV wide at half its height in the cold, and 0.63 eV at 300 K. The two states' parabolas cross 0.13 eV up, which is the classical barrier to capture without light. Any error in HSE06's gap passes into these energies. Stiff modes rule the phonons' mean energy, so the Huang–Rhys factor is a lower bound. In our tests in GaN, this method's emission peaks were 0.15 to 0.9 eV too low.", "By this method a hole also traps itself in the perfect crystal, by 0.37 eV, so no more than the rest of its depth binds it to the defect.", "O₂ is taken as no richer than at 1000 K and 1 bar, and all else is at 0 K. No growth is in equilibrium with so unstable a crystal. Its own atoms' chemical potentials are on average 0.09 eV higher than those that are used, and one element's may be many times that, which would shift the formation energies, but not the levels.", "With two or more holes, this defect may have a lower structure than the search found, since two O atoms can then bond, and not every pair was tried. So the values that this is likeliest to change aren't given, and the others are for the structures that were found."]}, "run_times": {"this_property": ["Our DFT code, r²SCAN single point, 6 runs: from 11 s (16 atoms, 48 k-points) to 60 s (80 atoms, 1 k-point, spin-polarised) on 4 vCPUs (Intel Xeon), summing to 3.3 min.", "Our DFT code, HSE06 single point with band energies (16 atoms, 81 k-points, bands at 3 k-points): 83 s on 16 vCPUs (Intel Xeon).", "Our DFT code, r²SCAN single point with band energies, 2 runs (16 atoms, 96 k-points): 12 s (bands at 4 k-points) and 15 s (bands at 15 k-points) on 4 vCPUs (Intel Xeon).", "Our DFT code, r²SCAN DFPT Γ-point phonons, permittivity and Born charges with their ground state (16 atoms, 80 k-points, further k-points of its own for the field's response): 6.0 min on 4 vCPUs (Intel Xeon Platinum 8488C).", "pydefect, finite-size charge corrections, 16 runs: 2 to 6 s each on 4 vCPUs (AMD EPYC), summing to 48 s.", "Its runs, timed or not, include those on the perfect crystal, and any on an element, but not those behind its hull of competing phases."]}}